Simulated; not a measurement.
{"formula": "CuZnSn2As4", "space_group": "I-4", "property": "orbital make-up of the electronic states", "method": {"name": "r²SCAN+rVV10, with Löwdin's projections of the states", "program": "our DFT code", "known_error": "In our tests on 61 crystals, our DFT code and VASP agreed within 0.05 eV on a centre and 1 point on a share nine times in ten, but another choice of orbitals often changes a share by 10 to 60% of itself, and typically moves a centre by 0.1 eV, or by 0.3 for an early metal's d and 0.7 for a metal's p."}, "notes": ["Our DFT code projects the states on free atoms' orbitals, made orthogonal by Löwdin's method, and our own script averages over energy, so counts and shares are approximate.", "A shell's centre is the mean energy of the middle 80% of its filled states, over all its element's atoms, and its marks are the means around their 10% and 90% points. Its count includes its share of the bonds, so a formally empty shell has one too.", "In our tests against measurement (in arXiv:1505.05245 and arXiv:2007.11150), r²SCAN put the d states of Zn and Cd 1.6 to 3.2 eV too high.", "Energies are from the Fermi level, and states are counted down to −12 eV, or −17 for Zn 3d, Sn 5s, Sn 5p, As 4s and As 4p. A shell may have gaps between its marks, so its centre is a mean and needn't be a level. Weight in a distant band can pull a mark far out, and the centre too.", "Densities of states are of both spins, and are converged to about 5%, except beside narrow peaks and in dips. Those at the Fermi level are averaged over about 0.1 eV, so beside a steep edge they take in its tail.", "The rest of the states lies in shells that aren't named, such as most elements' outer s, or in no orbital, as between the atoms. Most metals' empty p shells aren't projected on, so their neighbours' counts and shares take in part of that weight.", "These states are calculated without spin–orbit coupling, which would split Sn 5p."], "structure": {"cell": {"a": 5.771, "c": 11.628}, "sites": [["Cu", "2a", 0, 0, 0], ["Zn", "2c", 0, 0.5, 0.25], ["Sn", "2b", 0, 0, 0.5], ["Sn", "2d", 0, 0.5, 0.75], ["As", "8g", 0.2163, 0.2427, 0.1219]], "relaxed_in": "r²SCAN+rVV10", "starting_structure": "a calculated one from the Open Quantum Materials Database"}, "values": {"filled_shells": {"Cu 3d": {"electrons_per_atom": 9.7, "centre_eV": -2.71, "lower_mark_eV": -3.6, "upper_mark_eV": -1.2}, "Zn 3d": {"electrons_per_atom": 10.0, "centre_eV": -6.91, "lower_mark_eV": -7.2, "upper_mark_eV": -6.5}, "Sn 5s": {"electrons_per_atom": 1.3, "centre_eV": -7.78, "lower_mark_eV": -12.0, "upper_mark_eV": -4.3}, "Sn 5p": {"electrons_per_atom": 2.2, "centre_eV": null, "lower_mark_eV": null, "upper_mark_eV": -1.2}, "As 4s": {"electrons_per_atom": 1.7, "centre_eV": -10.77, "lower_mark_eV": -12.1, "upper_mark_eV": -4.8}, "As 4p": {"electrons_per_atom": 3.9, "centre_eV": -2.8, "lower_mark_eV": -6.1, "upper_mark_eV": -0.6}}, "states_at_the_fermi_level_per_eV_per_atom": 0.33, "mean_states_per_eV_per_atom_in_ranges_from_the_fermi_level": {"−1.5 to 0 eV": 0.54, "−0.3 to 0 eV": 0.52, "0 to 0.3 eV": 0.26, "0 to 1.5 eV": 0.085}, "shares_at_the_fermi_level_percent": {"As 4p": 69, "Cu 3d": 15, "Sn 5p": 7, "As 4s": 3, "Zn 3d": 1, "Sn 5s": 1, "the rest": 5}, "states_at_the_fermi_level_per_eV_per_atom_of_its_element": {"Cu 3d": 0.41, "Zn 3d": 0.025, "Sn 5s": 0.01, "Sn 5p": 0.094, "As 4s": 0.017, "As 4p": 0.46}}, "ground_state": {"method": "r²SCAN+rVV10", "program": "our DFT code", "energy_above_hull_meV_per_atom": 33, "magnetic_order": "none"}, "notes_on_the_results": {"notes": ["Part of Sn 5p lies far down, among the s bands, which pull its lower mark down to −11.2 eV, and can pull its centre too, which comes out at −4.16 eV, so neither is given as a value.", "Within 1.5 eV of the Fermi level the density of states, per eV and atom and averaged over about 0.1 eV, is highest (0.68) at −1.15 eV. Unaveraged, it is under 0.002, as in a gap or a very light band, from about +0.79 to +1.34 eV."]}, "run_times": {"this_property": ["Our DFT code, r²SCAN+rVV10 single point with density of states (8 atoms, 7×7×7 k-mesh, 13×13×13 k-mesh for the density of states): 50 s on 16 vCPUs (AMD EPYC)."]}}